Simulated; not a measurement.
{"formula": "Y3O4Cl", "space_group": "Cmcm", "property": "band gap", "method": {"name": "HSE06, without phonons or spin–orbit coupling, but for the values that name the coupling", "program": "dft"}, "structure": {"cell": {"a": 4.025, "b": 11.62, "c": 11.602}, "sites": [["Y", "4c", 0, 0.3763, 0.25], ["Y", "8f", 0, 0.3204, 0.6013], ["O", "4c", 0, 0.5611, 0.25], ["O", "4c", 0, 0.8022, 0.25], ["O", "8f", 0, 0.267, 0.0886], ["Cl", "4a", 0, 0, 0]], "relaxed_in": "r²SCAN", "starting_structure": "a calculated one from the Materials Cloud three-dimensional crystals database, as copied in the data set Massive Atomic Diversity"}, "values": {"band_gap_eV": 5.7, "gap_type": "direct", "valence_top_at": "Γ", "conduction_bottom_at": "Γ", "least_direct_gap_eV": 5.7, "band_gap_with_spin_orbit_eV": 5.7}, "ground_state": {"method": "r²SCAN", "program": "dft", "energy_above_hull_meV_per_atom": 13, "band_gap_eV": 4.85, "magnetic_order": "none"}, "notes_on_the_results": {"notes": ["Spin–orbit coupling doesn't change the gap in r²SCAN on this structure, and so is taken not to change HSE06's."], "on_the_method": {"known_error": "In our tests on crystals other than halides to which it gave 4 to 6 eV, HSE06 missed 14 measured band gaps by 0.4 eV on average, nearly always too narrow, and 28 edges of absorption by as much, either way."}}, "run_times": {"this_property": ["HSE06 single point with band energies (16 atoms, 24 k-points, bands at 3 k-points): 24 s on 16 vCPUs (AMD EPYC).", "r²SCAN+SOC single point with band energies (16 atoms, 40 k-points, with a search for the band edges over many further k-points): 16 s on 16 vCPUs (AMD EPYC).", "Together these used 11 vCPU-minutes.", "Of these, the runs added for a study of the band edges with spin–orbit coupling (methods run: r²SCAN+SOC) used 4.3 vCPU-minutes.", "A calculation may also rest on runs that weren't added for it."]}}